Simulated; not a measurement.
{"series": "the step the O vacancy + H₂ → 2 H on its cations, at the O vacancy of amorphous In₃GaZn₂O₈ in a stack of amorphous Al₂O₃ on amorphous In₃GaZn₂O₈, by its depth at interface 2, amorphous In₃GaZn₂O₈ over amorphous Al₂O₃", "what_changes": "its depth, and with it the local bonds and strain, which differ from site to site", "about": "These values are gathered from the members' own records, and the series may have further members that aren't given here. A pair of members is compared in the methods that have both. The methods disagree on it if two put it in opposite orders, each by more than any stated margin, and it's otherwise too close to tell if one is within that margin. Signs are counted likewise. A percentage is null where the mean size is within the margin. Agreement between methods doesn't show that they're right.", "quantities": [{"quantity": "the barrier from the start, in eV", "methods_and_checks": ["Plane-wave PAW DFT, with waves that fade out about a cutoff of 510 eV and end at 561, the one k-point (¼, ¼, ¼) and 0.01 eV of Gaussian smearing. A learned potential proposed each route, and r²SCAN and HSE06 each relaxed its ends and its elastic band, unless a member's note says otherwise. The other hybrids are single points on HSE06's path, and the other functionals on r²SCAN's. Each member has its own lowest route, so the partner atoms can differ, as well as what the series changes. A route has a start and an end. Each is this route's own local minimum, with the reactants or the products side by side, and their lowest form can lie well under it. A site alone was relaxed once from the clean stack's structure, with no search for lower forms. Against 10 measured activation energies of H₂'s reaction with dangling bonds and of the H's loss, with zero-point terms, HSE06 was 0.35 eV off on average (16% of their size). That missed our marks, but beat predicting no change between like cases. The others' mean misses were: HISS 0.36 eV (17%), r²SCAN 0.39 eV (18%). At the Si and Ge of a channel, its barriers counted from H₂ in the gas were on average 0.33 eV too low (21%), and its energies to free an H atom 0.48 eV too high (18%). Some of the measured barriers count from H₂ dissolved in the oxide, which could move that first error by 0.1 eV (6%) either way. Those are all in Si, SiGe, SiC or SiO₂, and no other material's, passivant's or step's energy was checked."], "members": [{"member": "at a depth of 0.6 Å (O135, which was bonded to one Al, one Ga and one In)", "note": "In HSE06 the program warned that an end may lie above its minimum, which would make the barrier from it too low. In HSE06 the path dips at least 0.15 eV under its end on that side of the top, so the barrier from that dip is higher. In r²SCAN the path passes a well of at least 0.31 eV, so it is more than one step, and only one of its tops was climbed. In r²SCAN another route's end, with the products placed otherwise, lies 0.56 eV under this one's, so the barrier from there is that much higher. The two paths differ in whether In26–O198, In35–O65, O89–Al143, Ga16–O198 and Zn49–O88 change, so some of the functionals' spread may come from that.", "HSE06": 0.61, "HISS": 0.69, "r²SCAN": 0.45, "RPBE": 0.52}, {"member": "at a depth of 1.7 Å (O109, which was bonded to two In and two Zn)", "note": "In HSE06 and r²SCAN the program warned that an end may lie above its minimum, which would make the barrier from it too low.", "HSE06": 1.1, "HISS": 1.03, "r²SCAN": 1.11, "r²SCAN+rVV10": 1.14, "RPBE": 1.4}, {"member": "at a depth of 2.4 Å (O76, which was bonded to two In, one Ga and one Zn)", "HISS": 1.68, "r²SCAN": 1.37, "r²SCAN+rVV10": 1.36, "RPBE": 1.35}]}, {"quantity": "the reverse barrier, in eV", "methods_and_checks": ["Plane-wave PAW DFT, with waves that fade out about a cutoff of 510 eV and end at 561, the one k-point (¼, ¼, ¼) and 0.01 eV of Gaussian smearing. A learned potential proposed each route, and r²SCAN and HSE06 each relaxed its ends and its elastic band, unless a member's note says otherwise. The other hybrids are single points on HSE06's path, and the other functionals on r²SCAN's. Each member has its own lowest route, so the partner atoms can differ, as well as what the series changes. A route has a start and an end. Each is this route's own local minimum, with the reactants or the products side by side, and their lowest form can lie well under it. A site alone was relaxed once from the clean stack's structure, with no search for lower forms. Against 10 measured activation energies of H₂'s reaction with dangling bonds and of the H's loss, with zero-point terms, HSE06 was 0.35 eV off on average (16% of their size). That missed our marks, but beat predicting no change between like cases. The others' mean misses were: HISS 0.36 eV (17%), r²SCAN 0.39 eV (18%). At the Si and Ge of a channel, its barriers counted from H₂ in the gas were on average 0.33 eV too low (21%), and its energies to free an H atom 0.48 eV too high (18%). Some of the measured barriers count from H₂ dissolved in the oxide, which could move that first error by 0.1 eV (6%) either way. Those are all in Si, SiGe, SiC or SiO₂, and no other material's, passivant's or step's energy was checked."], "members": [{"member": "at a depth of 0.6 Å (O135, which was bonded to one Al, one Ga and one In)", "note": "In HSE06 the program warned that an end may lie above its minimum, which would make the barrier from it too low. In HSE06 the path dips at least 0.15 eV under its end on that side of the top, so the barrier from that dip is higher. In r²SCAN the path passes a well of at least 0.31 eV, so it is more than one step, and only one of its tops was climbed. In r²SCAN another route's end, with the products placed otherwise, lies 0.56 eV under this one's, so the barrier from there is that much higher. The two paths differ in whether In26–O198, In35–O65, O89–Al143, Ga16–O198 and Zn49–O88 change, so some of the functionals' spread may come from that.", "HSE06": 1.07, "HISS": 1.28, "r²SCAN": 0.91, "RPBE": 0.78}, {"member": "at a depth of 1.7 Å (O109, which was bonded to two In and two Zn)", "note": "In HSE06 and r²SCAN the program warned that an end may lie above its minimum, which would make the barrier from it too low.", "HSE06": 1.14, "HISS": 1.27, "r²SCAN": 1.14, "r²SCAN+rVV10": 1.13, "RPBE": 1.03}, {"member": "at a depth of 2.4 Å (O76, which was bonded to two In, one Ga and one Zn)", "HSE06": 1.09, "HISS": 1.49, "r²SCAN": 0.91, "r²SCAN+rVV10": 0.88, "RPBE": 0.47}, {"member": "at a depth of 6.6 Å (O95, which was bonded to three In and one Zn)", "note": "In HSE06 and r²SCAN the start's H₂ is stretched, so it is bound to the site and not free. In HSE06 and r²SCAN the program warned that an end may lie above its minimum, which would make the barrier from it too low. In HSE06 an atom over 5 Å away moves by over 0.4 Å between the ends, so the energies may include a change in the stack itself. In HSE06 the path passes a well of at least 1.00 eV, so it is more than one step, and only one of its tops was climbed. In HSE06 the path dips at least 1.00 eV under its start on that side of the top, so the barrier from that dip is higher. In r²SCAN the path passes a well of at least 0.96 eV, so it is more than one step, and only one of its tops was climbed. In r²SCAN the path dips at least 0.96 eV under its start on that side of the top, so the barrier from that dip is higher. The two paths differ in whether Ga18–O129, In31–O218, In38–In39, In38–O138, Zn43–O129, Zn48–O67, Zn53–O102, Ga18–O85, In21–O67, In29–O245, In30–O140, In33–O127, In38–O132, In39–O102, Zn41–O81, Zn53–O129 and Zn57–H272 change, so some of the functionals' spread may come from that. HSE06's start relaxed to another structure than r²SCAN's, with an atom over 0.7 Å away, so their reaction energies and the barriers from there can't be compared.", "HSE06": 1.17, "HISS": 1.4, "r²SCAN": 1.05, "r²SCAN+rVV10": 1.02, "RPBE": 0.79}], "agreement": {"margin": 0.05, "all methods": {"on_each_member's_sign": {"agree": 4, "disagree": 0}, "on_each_pair's_order": {"agree": 0, "disagree": 4, "too_close_to_tell": 2}}, "HISS against HSE06": {"on_each_member's_sign": {"agree": 4, "disagree": 0}, "on_each_pair's_order": {"agree": 1, "disagree": 1, "too_close_to_tell": 4}, "mean_difference": 0.242, "mean_absolute_difference_as_percent_of_the_mean_size": 21.7, "mean_absolute_difference_in_changes_between_members_as_percent_of_their_mean_size": 237.1}, "r²SCAN against HSE06": {"on_each_member's_sign": {"agree": 4, "disagree": 0}, "on_each_pair's_order": {"agree": 3, "disagree": 0, "too_close_to_tell": 3}, "mean_difference": -0.115, "mean_absolute_difference_as_percent_of_the_mean_size": 10.3, "mean_absolute_difference_in_changes_between_members_as_percent_of_their_mean_size": 165.7}, "RPBE against HSE06": {"on_each_member's_sign": {"agree": 4, "disagree": 0}, "on_each_pair's_order": {"agree": 2, "disagree": 0, "too_close_to_tell": 4}, "mean_difference": -0.35, "mean_absolute_difference_as_percent_of_the_mean_size": 31.3, "mean_absolute_difference_in_changes_between_members_as_percent_of_their_mean_size": 462.9}, "r²SCAN+rVV10 against HSE06": {"on_each_member's_sign": {"agree": 3, "disagree": 0}, "on_each_pair's_order": {"agree": 1, "disagree": 0, "too_close_to_tell": 2}, "mean_difference": -0.123, "mean_absolute_difference_as_percent_of_the_mean_size": 10.9, "mean_absolute_difference_in_changes_between_members_as_percent_of_their_mean_size": 250.0}}}, {"quantity": "the reaction energy, in eV", "methods_and_checks": ["Plane-wave PAW DFT, with waves that fade out about a cutoff of 510 eV and end at 561, the one k-point (¼, ¼, ¼) and 0.01 eV of Gaussian smearing. A learned potential proposed each route, and r²SCAN and HSE06 each relaxed its ends and its elastic band, unless a member's note says otherwise. The other hybrids are single points on HSE06's path, and the other functionals on r²SCAN's. Each member has its own lowest route, so the partner atoms can differ, as well as what the series changes. A route has a start and an end. Each is this route's own local minimum, with the reactants or the products side by side, and their lowest form can lie well under it. A site alone was relaxed once from the clean stack's structure, with no search for lower forms. Against 10 measured activation energies of H₂'s reaction with dangling bonds and of the H's loss, with zero-point terms, HSE06 was 0.35 eV off on average (16% of their size). That missed our marks, but beat predicting no change between like cases. The others' mean misses were: HISS 0.36 eV (17%), r²SCAN 0.39 eV (18%). At the Si and Ge of a channel, its barriers counted from H₂ in the gas were on average 0.33 eV too low (21%), and its energies to free an H atom 0.48 eV too high (18%). Some of the measured barriers count from H₂ dissolved in the oxide, which could move that first error by 0.1 eV (6%) either way. Those are all in Si, SiGe, SiC or SiO₂, and no other material's, passivant's or step's energy was checked."], "members": [{"member": "at a depth of 0.6 Å (O135, which was bonded to one Al, one Ga and one In)", "note": "In HSE06 the program warned that an end may lie above its minimum, which would make the barrier from it too low. In HSE06 the path dips at least 0.15 eV under its end on that side of the top, so the barrier from that dip is higher. In r²SCAN the path passes a well of at least 0.31 eV, so it is more than one step, and only one of its tops was climbed. In r²SCAN another route's end, with the products placed otherwise, lies 0.56 eV under this one's, so the barrier from there is that much higher. The two paths differ in whether In26–O198, In35–O65, O89–Al143, Ga16–O198 and Zn49–O88 change, so some of the functionals' spread may come from that.", "HSE06": -0.46, "HISS": -0.59, "r²SCAN": -0.46, "r²SCAN+rVV10": -0.45, "RPBE": -0.25}, {"member": "at a depth of 1.7 Å (O109, which was bonded to two In and two Zn)", "note": "In HSE06 and r²SCAN the program warned that an end may lie above its minimum, which would make the barrier from it too low.", "HSE06": -0.04, "HISS": -0.24, "r²SCAN": -0.03, "r²SCAN+rVV10": 0.0, "RPBE": 0.36}, {"member": "at a depth of 2.4 Å (O76, which was bonded to two In, one Ga and one Zn)", "HSE06": 0.44, "HISS": 0.19, "r²SCAN": 0.46, "r²SCAN+rVV10": 0.48, "RPBE": 0.89}], "agreement": {"margin": 0.05, "all methods": {"on_each_member's_sign": {"agree": 2, "disagree": 1}, "on_each_pair's_order": {"agree": 3, "disagree": 0}}, "HISS against HSE06": {"on_each_member's_sign": {"agree": 2, "disagree": 0, "too_close_to_tell": 1}, "on_each_pair's_order": {"agree": 3, "disagree": 0}, "mean_difference": -0.193, "mean_absolute_difference_as_percent_of_the_mean_size": 61.7, "mean_absolute_difference_in_changes_between_members_as_percent_of_their_mean_size": 13.3}, "r²SCAN against HSE06": {"on_each_member's_sign": {"agree": 2, "disagree": 0, "too_close_to_tell": 1}, "on_each_pair's_order": {"agree": 3, "disagree": 0}, "mean_difference": 0.01, "mean_absolute_difference_as_percent_of_the_mean_size": 3.2, "mean_absolute_difference_in_changes_between_members_as_percent_of_their_mean_size": 2.2}, "r²SCAN+rVV10 against HSE06": {"on_each_member's_sign": {"agree": 2, "disagree": 0, "too_close_to_tell": 1}, "on_each_pair's_order": {"agree": 3, "disagree": 0}, "mean_difference": 0.03, "mean_absolute_difference_as_percent_of_the_mean_size": 9.6, "mean_absolute_difference_in_changes_between_members_as_percent_of_their_mean_size": 3.3}, "RPBE against HSE06": {"on_each_member's_sign": {"agree": 2, "disagree": 0, "too_close_to_tell": 1}, "on_each_pair's_order": {"agree": 3, "disagree": 0}, "mean_difference": 0.353, "mean_absolute_difference_as_percent_of_the_mean_size": 112.8, "mean_absolute_difference_in_changes_between_members_as_percent_of_their_mean_size": 26.7}}}, {"quantity": "the top's height over the separated reactants, with the site neutral, any molecule in the gas and any carrier at the band edge of amorphous In₃GaZn₂O₈, in eV", "methods_and_checks": ["Plane-wave PAW DFT, with waves that fade out about a cutoff of 510 eV and end at 561, the one k-point (¼, ¼, ¼) and 0.01 eV of Gaussian smearing. A learned potential proposed each route, and r²SCAN and HSE06 each relaxed its ends and its elastic band, unless a member's note says otherwise. The other hybrids are single points on HSE06's path, and the other functionals on r²SCAN's. Each member has its own lowest route, so the partner atoms can differ, as well as what the series changes. A route has a start and an end. Each is this route's own local minimum, with the reactants or the products side by side, and their lowest form can lie well under it. A site alone was relaxed once from the clean stack's structure, with no search for lower forms. Against 10 measured activation energies of H₂'s reaction with dangling bonds and of the H's loss, with zero-point terms, HSE06 was 0.35 eV off on average (16% of their size). That missed our marks, but beat predicting no change between like cases. The others' mean misses were: HISS 0.36 eV (17%), r²SCAN 0.39 eV (18%). At the Si and Ge of a channel, its barriers counted from H₂ in the gas were on average 0.33 eV too low (21%), and its energies to free an H atom 0.48 eV too high (18%). Some of the measured barriers count from H₂ dissolved in the oxide, which could move that first error by 0.1 eV (6%) either way. Those are all in Si, SiGe, SiC or SiO₂, and no other material's, passivant's or step's energy was checked."], "members": [{"member": "at a depth of 0.6 Å (O135, which was bonded to one Al, one Ga and one In)", "note": "In HSE06 the program warned that an end may lie above its minimum, which would make the barrier from it too low. In HSE06 the path dips at least 0.15 eV under its end on that side of the top, so the barrier from that dip is higher. In r²SCAN the path passes a well of at least 0.31 eV, so it is more than one step, and only one of its tops was climbed. In r²SCAN another route's end, with the products placed otherwise, lies 0.56 eV under this one's, so the barrier from there is that much higher. The two paths differ in whether In26–O198, In35–O65, O89–Al143, Ga16–O198 and Zn49–O88 change, so some of the functionals' spread may come from that.", "HSE06": 1.23, "HISS": 1.26, "r²SCAN": 0.98, "RPBE": 1.43}, {"member": "at a depth of 1.7 Å (O109, which was bonded to two In and two Zn)", "note": "In HSE06 and r²SCAN the program warned that an end may lie above its minimum, which would make the barrier from it too low."}, {"member": "at a depth of 2.4 Å (O76, which was bonded to two In, one Ga and one Zn)"}, {"member": "at a depth of 6.6 Å (O95, which was bonded to three In and one Zn)", "note": "In HSE06 and r²SCAN the start's H₂ is stretched, so it is bound to the site and not free. In HSE06 and r²SCAN the program warned that an end may lie above its minimum, which would make the barrier from it too low. In HSE06 an atom over 5 Å away moves by over 0.4 Å between the ends, so the energies may include a change in the stack itself. In HSE06 the path passes a well of at least 1.00 eV, so it is more than one step, and only one of its tops was climbed. In HSE06 the path dips at least 1.00 eV under its start on that side of the top, so the barrier from that dip is higher. In r²SCAN the path passes a well of at least 0.96 eV, so it is more than one step, and only one of its tops was climbed. In r²SCAN the path dips at least 0.96 eV under its start on that side of the top, so the barrier from that dip is higher. The two paths differ in whether Ga18–O129, In31–O218, In38–In39, In38–O138, Zn43–O129, Zn48–O67, Zn53–O102, Ga18–O85, In21–O67, In29–O245, In30–O140, In33–O127, In38–O132, In39–O102, Zn41–O81, Zn53–O129 and Zn57–H272 change, so some of the functionals' spread may come from that. HSE06's start relaxed to another structure than r²SCAN's, with an atom over 0.7 Å away, so their reaction energies and the barriers from there can't be compared."}]}]}